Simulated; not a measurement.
{"formula": "Sr2GeS4", "space_group": "P2_1/m", "property": "Seebeck coefficient against doping and temperature", "of": {"carriers": "holes"}, "method": {"name": "Boltzmann equation at a constant relaxation time, on HSE06's bands with spin–orbit coupling, as our own script fitted them to its levels and r²SCAN's", "program": "The DFT code and BoltzTraP2 26.3.1"}, "notes": ["BoltzTraP2 interpolated the bands from 388 k-points that symmetry leaves distinct, and misses further points near the edges by about 1 meV.", "Each mass is that of one parabolic band with as many holes and the same conductivity or Seebeck coefficient.", "While one sign of carrier conducts, the coefficient depends on how the relaxation time changes with energy, and not on its length. The second set of values has scattering in proportion to the density of states, which in doped crystals missed measurements by more, nearly always falling short, and sometimes had the wrong sign.", "The highest power factor is sought among the dopings of 10¹⁷ to 10²¹ per cm³ that give the coefficient the carriers' own sign, and leave the Fermi level within 0.5 eV of the gap.", "Doping only moves the Fermi level in the static crystal's bands, which is crude at 10²¹ per cm³. Phonon drag and polarons are left out, and whether the crystal can be so doped or so heated isn't calculated.", "The remaining notes are on the crystal's structure and ground state.", "The gap in r²SCAN+rVV10 is typically 20 to 30% too narrow, by our tests."], "caution": "Some of these results are doubtful; see the notes after them.", "values": {"net_doping_per_cm3": [1e+18, 1e+19, 1e+20, 1e+21], "seebeck_coefficient_microvolt_per_K": {"300 K": [541, 345, 168, 36], "600 K": [636, 438, 245, 77], "900 K": [685, 487, 291, 114]}, "seebeck_coefficient_with_scattering_by_density_of_states_microvolt_per_K": {"300 K": [464, 270, 104, 33], "600 K": [574, 377, 191, 51], "900 K": [632, 434, 241, 72]}, "seebeck_coefficient_by_axis_microvolt_per_K": {"best conducting": {"300 K": [544, 349, 172, 38], "600 K": [640, 442, 249, 80], "900 K": [689, 491, 295, 116]}, "second": {"300 K": [525, 329, 150, -1], "600 K": [605, 407, 212, 30], "900 K": [647, 449, 252, 76]}, "third": {"300 K": [504, 307, 122, 11], "600 K": [584, 386, 193, 53], "900 K": [646, 449, 256, 124]}}, "conductivity_over_relaxation_time_1e18_per_ohm_m_s": {"300 K": [0.036, 0.36, 3.3, 23], "600 K": [0.029, 0.29, 2.8, 21], "900 K": [0.025, 0.25, 2.4, 20]}, "conductivity_over_relaxation_time_by_axis_1e18_per_ohm_m_s": {"best conducting": {"300 K": [0.092, 0.91, 8.6, 64], "600 K": [0.078, 0.78, 7.6, 60], "900 K": [0.068, 0.68, 6.6, 55]}, "second": {"300 K": [0.011, 0.11, 0.93, 3.8], "600 K": [0.0073, 0.072, 0.67, 3.3], "900 K": [0.0053, 0.053, 0.5, 2.9]}, "third": {"300 K": [0.005, 0.049, 0.38, 1.1], "600 K": [0.0028, 0.028, 0.24, 1.1], "900 K": [0.0019, 0.019, 0.18, 1.1]}}, "fermi_level_below_the_valence_band_top_eV": {"300 K": [-0.1, -0.03, 0.04, 0.2], "600 K": [-0.26, -0.14, -0.01, 0.19], "900 K": [-0.44, -0.26, -0.07, 0.17]}, "conductivity_mass_in_electron_masses": {"300 K": [0.79, 0.79, 0.85, 1.2], "600 K": [0.96, 0.96, 1.0, 1.3], "900 K": [1.1, 1.1, 1.2, 1.4]}, "seebeck_mass_in_electron_masses": {"300 K": [1.4, 1.5, 1.6, 1.2], "600 K": [1.5, 1.5, 1.5, 1.3], "900 K": [1.5, 1.5, 1.5, 1.4]}, "highest_power_factor_over_relaxation_time_1e10_W_per_m_K2_s": {"300 K": 9.7, "600 K": 20, "900 K": 29}, "doping_at_that_power_factor_per_cm3": {"300 K": 2e+20, "600 K": 3e+20, "900 K": 4e+20}, "seebeck_coefficient_at_that_power_factor_microvolt_per_K": {"300 K": 134, "600 K": 166, "900 K": 170}, "gap_of_these_bands_eV": 3.41}, "structure": {"cell": {"a": 6.69, "b": 6.666, "c": 8.205, "beta": 108.2}, "sites": [["Sr", "2e", 0.2213, 0.25, 0.0534], ["Sr", "2e", 0.2671, 0.25, 0.5676], ["Ge", "2e", 0.7745, 0.25, 0.2002], ["S", "2e", 0.5814, 0.25, 0.375], ["S", "2e", 0.5991, 0.25, 0.9236], ["S", "4f", 0.0048, 0.0048, 0.7395]], "relaxed_in": "r²SCAN+rVV10", "starting_structure": "a calculated one from the Materials Project"}, "ground_state": {"method": "r²SCAN+rVV10", "program": "dft", "energy_above_hull_meV_per_atom": 0, "magnetic_order": "none"}, "notes_on_the_results": {"notes": ["The bands are r²SCAN's, corrected by a fit to HSE06's own levels at 38 k-points. Near the edges the fit misses a point that is left out of it by about 5 meV, on average.", "The bands have a gap of 3.41 eV, against a gap of 2.78 eV in r²SCAN with spin–orbit coupling.", "Within 0.3 eV of their top, the valence bands have maxima at Γ (one valley) and at the zone-boundary point k = (0.5, 0, 0) (one valley, 0.29 eV lower). Here k is in the reciprocal axes of the conventional cell. Valleys with a barrier of under 15 meV between them count as one.", "The values without an axis are for grains of all orientations side by side. In so low a symmetry the axes are the conductivity's principal ones, which are found anew at each doping and temperature. It can conduct under 5% as well along the third as it does at best, so the coefficient there is of little use."], "on_the_method": {"known_error": "In our only tests with gaps over 1 eV in r²SCAN, on three oxides and TiCoSb, whose gaps reach 2.2 eV, it fell short of all 14 measured coefficients, typically by a third."}}, "run_times": {"this_property": ["r²SCAN single point (14 atoms, 24 k-points): 16 s on 4 vCPUs (Intel Xeon).", "r²SCAN single point (14 atoms, 120 k-points): 7 s on 16 vCPUs (AMD EPYC).", "r²SCAN single point with band energies (14 atoms, 24 k-points, bands at 76 k-points): 11 s on 16 vCPUs (AMD EPYC).", "r²SCAN single point with band energies (14 atoms, 24 k-points, bands at 21 k-points): 22 s on 4 vCPUs (Intel Xeon).", "r²SCAN+SOC single point with band energies, 6 runs (14 atoms, 24 k-points): from 12 s (bands at 8 k-points) to 70 s (bands at 106 k-points) on 16 vCPUs (AMD EPYC), summing to 4.3 min.", "Gaussian-process model of a hybrid's correction to the bands, 3 runs: 3 to 4 s each on 4 vCPUs (AMD EPYC), summing to 10 s.", "HSE06+SOC single point with band energies, 2 runs (14 atoms, 18 k-points, light settings): 3.1 min (bands at 12 k-points) and 3.9 min (bands at 18 k-points) on 16 vCPUs (AMD EPYC).", "BoltzTraP2, band interpolation and Boltzmann transport (14 atoms, 12 bands, 388 irreducible k-points): 6 s on 4 vCPUs (AMD EPYC).", "BoltzTraP2, band interpolation and search for valleys (14 atoms, 12 bands, 388 irreducible k-points): 3 s on 4 vCPUs (AMD EPYC).", "Together these used 3.1 vCPU-hours."]}}